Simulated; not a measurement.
{"formula": "WNiP", "space_group": "P-62m", "property": "optical response and colour of a metal", "method": {"name": "r²SCAN", "program": "dft", "known_error": "In our tests on 21 metals, its reflectance near 633 nm missed the measured one by 4 percentage points in the median, but by 19 to 28 in copper, TiN and AuAl₂, and in an earlier test by 38 in VN."}, "notes": ["The spectrum is that of independent particles, without local fields or spin–orbit coupling. The free electrons' damping isn't calculated, but taken as 0.1 eV. The transitions between bands are smeared by 0.1 eV, and their lifetimes, which would smooth peaks and dips, are left out.", "A reflectance is a flat surface's at normal incidence, and the colour is that of its mirror reflection in daylight. They and ε are means over polarisations. The film is free-standing and has that mean ε, and the sunlight is AM1.5G. The sphere is far smaller than the wavelength, and a value for a range is a mean over photon energy. The dip is the lowest clear local minimum from 390 to 750 nm, and its place is only rough.", "The lowest plasmon is taken as the first energy at which ε₁ rises through zero with an ε₂ under 2, or under 5 if that zero is sharp. The strongest peak of energy loss can lie far higher. Over 8 eV ε₁ often grazes zero, so the plasmon can be many eV wide, and another zero could have counted. Its energy hasn't been tested against measurement."], "caution": "The crystal's structure or ground state is in some doubt; see the notes after the results.", "structure": {"cell": {"a": 5.791, "c": 3.769}, "sites": [["W", "3f", 0.4144, 0, 0], ["Ni", "3g", 0.7473, 0, 0.5], ["P", "1a", 0, 0, 0], ["P", "2d", "1/3", "2/3", 0.5]], "relaxed_in": "r²SCAN", "starting_structure": "a calculated one from the Materials Project"}, "values": {"unscreened_plasma_energy_of_free_electrons_eV": 2.86, "polarisation_of_plasmon_and_onset": "none, as they are those of the mean ε", "lowest_plasmon_eV": 23.52, "interband_onset_eV": null, "reflectance_percent": {"450 nm": 48, "550 nm": 46, "633 nm": 48, "650 nm": 50}, "permittivity_at_633_nm": {"ε1": 4.4, "ε2": 17}, "dip_in_reflectance": {"wavelength_nm": 580, "reflectance_percent": 45}, "interband_ε2": {"0.5 eV": 61, "0.75 eV": 38, "1 eV": 32, "1.25 eV": 32, "1.5 eV": 28, "2 eV": 16, "3 eV": 17, "5 eV": 11}, "colour_CIELAB": {"L*": 73, "a*": 1, "b*": -2, "C*": 2}, "sunlight_absorbed_by_an_opaque_piece_percent": 47, "daylight_through_a_10_nm_film_percent": 26, "width_of_hyperbolic_range_eV": 0.0, "absorption_of_a_small_sphere_in_water_um2_per_um3": {"400 to 700 nm": 11, "700 to 1350 nm": 4.3}, "mean_interband_ε2_from_800_to_2500_nm": 37}, "ground_state": {"method": "r²SCAN", "program": "dft", "energy_above_hull_meV_per_atom": 52, "magnetic_order": "none"}, "notes_on_the_results": {"notes": ["The DFT code found the electrons' ground state again for the spectrum, with its own PAW datasets, at the structure that an earlier build had relaxed. Since the spectrum nears the absorption edge of a shell in those datasets' cores, the DFT code then generated new datasets on the fly, with more valence electrons, and repeated the SCF. The spectrum is from those. The spectrum's ε₁ includes, at each photon energy, the part from the empty bands above those that are summed, and from the atoms' cores where their datasets allow that.", "The free electrons' plasma energy is 2.86 eV (2.8 across c and 2.9 along c). The mean ε₁ first rises through zero at 0.34 eV, but with an ε₂ of 68 that is too damped to count as a plasmon. The lowest zero that is sharp, or has little loss, is the plasmon at 23.52 eV.", "Up to 8 eV, the mean ε₂ of the transitions between bands has a local peak of 62 at 0.5 eV. It is already over 1 at 0.3 eV, the lowest energy that is looked at, so no onset is given. A clear window, in which it stays under 1 just above the plasmon, is looked for only where the plasmon lies under 5 eV.", "The absorption of a small sphere of it in water has no strong, clear peak between 0.5 and 5 eV, but rises to 45 μm² per μm³ by 5 eV. The sphere's plasmon needs ε₁ near −3.5 and a small ε₂.", "From 4.64 eV to 5.14 eV, ε₁ is negative for one polarisation and positive for another, and that is the widest of several such stretches. But to count as hyperbolic it has to be larger in size than ε₂ in both, and no such range is 0.05 eV wide. Within that stretch it comes nearest at 4.88 eV, where ε is −1.8 + 12i across c and 1.9 + 12i along c.", "The remaining notes are on the crystal's structure and ground state.", "Learned potentials relaxed some other structures of this formula and put them higher, and DFT didn't calculate them, so one may still be lower."]}, "run_times": {"this_property": ["r²SCAN single point with independent-particle optics (9 atoms, 768 k-points, 68 empty bands, k·p interpolation between the k-points): 79 s on 16 vCPUs (Intel Xeon)."]}}